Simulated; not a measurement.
{"formula": "Na2CaS3", "space_group": "P-1", "property": "electric field gradients and quadrupole couplings", "method": {"name": "r²SCAN", "program": "dft", "known_error": "In our tests on 74 crystals, 83 quadrupole couplings of various elements lay typically 10% from the measured ones, and within 25% four times in five, though small ones can be far off."}, "notes": ["The gradients are for atoms at rest. Vzz is the tensor's principal value of largest size. A coupling is the size of eQVzz/h, for the isotope's tabulated quadrupole moment Q (Stone, IAEA, INDC(NDS)-0833, 2021). A site's number counts its element's sites in the structure's order.", "The remaining notes are on the crystal's structure and ground state.", "The gap in r²SCAN is typically 20 to 30% too narrow, by our tests."], "caution": "Some of these results are doubtful; see the notes after them.", "values": {"sites": {"Na1": {"Vzz_1e21_V_per_m2": 1.31, "asymmetry": 0.3, "Vzz_axis": "at 88° to its shortest bond (to S)", "isotope": "23Na", "quadrupole_coupling_size_MHz": 3.29, "highest_NQR_line_MHz": 1.67}, "Na2": {"Vzz_1e21_V_per_m2": 1.89, "asymmetry": 0.18, "Vzz_axis": "at 89° to its shortest bond (to S)", "isotope": "23Na", "quadrupole_coupling_size_MHz": 4.75, "highest_NQR_line_MHz": 2.39}, "Na3": {"Vzz_1e21_V_per_m2": 1.4, "asymmetry": 0.82, "Vzz_axis": "towards a neighbouring S", "isotope": "23Na", "quadrupole_coupling_size_MHz": 3.53, "highest_NQR_line_MHz": 1.95}, "Ca": {"Vzz_1e21_V_per_m2": -1.42, "asymmetry": 0.65, "isotope": "43Ca", "quadrupole_coupling_size_MHz": 1.4, "highest_NQR_line_MHz": 0.287}, "S1": {"Vzz_1e21_V_per_m2": -0.62, "asymmetry": 0.14, "isotope": "33S", "quadrupole_coupling_size_MHz": 1.04, "highest_NQR_line_MHz": 0.52}, "S2": {"Vzz_1e21_V_per_m2": 27.8, "asymmetry": 0.04, "isotope": "33S", "quadrupole_coupling_size_MHz": 46.7, "highest_NQR_line_MHz": 23.3}, "S3": {"Vzz_1e21_V_per_m2": 29.1, "asymmetry": 0.13, "isotope": "33S", "quadrupole_coupling_size_MHz": 48.8, "highest_NQR_line_MHz": 24.5}}}, "structure": {"cell": {"a": 4.112, "b": 8.321, "c": 8.399, "alpha": 86.95, "beta": 85.3, "gamma": 83.71}, "sites": [["Na", "1a", 0, 0, 0], ["Na", "1c", 0, 0.5, 0], ["Na", "2i", 0.3687, 0.1801, 0.2926], ["Ca", "2i", 0.2455, 0.6263, 0.3508], ["S", "2i", 0.1853, 0.6054, 0.679], ["S", "2i", 0.3201, 0.1362, 0.7219], ["S", "2i", 0.4691, 0.2308, 0.9329]], "relaxed_in": "r²SCAN", "starting_structure": "a calculated one from the Alexandria database"}, "ground_state": {"method": "r²SCAN", "program": "dft", "energy_above_hull_meV_per_atom": 79, "magnetic_order": "none"}, "notes_on_the_results": {"notes": ["Where the asymmetry is near 1, Vzz's sign and axis say little."]}, "run_times": {"this_property": ["r²SCAN single point with electric field gradients (12 atoms, 144 k-points): 3 s on 16 vCPUs (AMD EPYC)."]}}